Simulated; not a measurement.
{"reaction": "ZrCp(NMe2)3 + H2O → ZrCp(NMe2)2(OH) + HNMe2", "what": "Exchange of NMe2 in (cyclopentadienyl)tris(dimethylamido)zirconium with H2O, in the gas", "ligands": {"Cp": "cyclopentadienyl", "NMe2": "dimethylamido", "OH": "hydroxo"}, "about": "Each species is calculated as one uncharged molecule in vacuum, in its lowest form found, whatever its form in a real solid, liquid or vapour. Molecules are chosen to fill series, and some have never been made.", "series": ["Exchange of NMe2 in MCp(NMe2)3 with H2O, in the gas", "Exchange of NMe2 in ZrCp(NMe2)3 with a co-reactant, in the gas"], "method": {"program": "The DFT code, in Gaussian basis sets, with all electrons and scalar relativity (X2C).", "structures": "Shapes, conformers and spins were searched with the learned potential OrbMol-v2. The lowest few of each spin were then relaxed in PBE0-D3(BJ), which also gave the harmonic vibrations. That used x2c-TZVPPall on C and H, and the energies' basis on other atoms.", "energies": "Single points on those structures, each with a search for lower electronic states, in x2c-TZVPPall (quadruple zeta from K on) with added diffuse functions, and with no counterpoise correction. Open shells are unrestricted, and so is a singlet where that lowers it. Each species has the spin that is lowest in ωB97M-V, which is the main method. ωB97M(2) is a double hybrid.", "CCSD(T)": "On restricted Hartree–Fock orbitals, in x2c-TZVPPall, plus MP2's change on going to x2c-QZVPPall with added diffuse functions. Hf to Hg instead have cc-pwCVTZ-PP and cc-pwCVQZ-PP, with core potentials. The valence is correlated, with any shells just under it, and the rest is frozen. It isn't extrapolated to a complete basis.", "thermal_terms": "An ideal gas at 1 bar, of rigid rotors with PBE0-D3(BJ)'s unscaled harmonic vibrations. The entropy of modes under about 100 cm⁻¹ is damped by Grimme's formula. Only one conformer counts, so entropies and free energies of floppy molecules are rough. All the methods share these terms, and the spin–orbit shift.", "charges_and_bond_orders": "Intrinsic charges and spin populations come from the DFT code's own form of intrinsic atomic orbitals, and bond orders are Wiberg–Mayer indices in similar orbitals.", "spin_orbit_coupling": "Its shift is that of self-consistent two-component PBE0, in a triple-zeta basis with spin–orbit core potentials on heavy atoms. A light degenerate radical has its first-order lowering instead, and a free F, Cl or Br atom has its hydride's shift plus that lowering (an atom's from the DFT code's built-in PBE atom)."}, "check_against_measurements": "This reaction counts as unchecked, as the check had too few cases like it. On 30 measured exchange enthalpies (nearly all the mean, per ligand, of replacing all of a centre's halides, methyls or hydrides with HF or water), ωB97M-V is off by a mean of 5 kJ/mol (11%), and passes the marks that were set beforehand.", "check_of_the_search": "Of 139 random reactions that were searched again, with 2.5 times the effort and other random starts, 0 of 263 species and 2 of 32 saddles came out over 4 kJ/mol lower. The largest fall in a barrier was 41 kJ/mol (13%). The reaction enthalpies moved by a mean of 0.1 kJ/mol (0.04%). That leaves out 1 whose repeat hadn't ended.", "products_less_reactants": {"enthalpy_at_298_K_kJ_per_mol": {"ωB97M-V": -62.4, "PBE0-D3(BJ)": -57.3, "r²SCAN-D4": -62.2, "ωB97M(2)": -59.3, "CCSD(T)": -53.9}, "agreement": "The 5 values agree on its sign. They span 9 kJ/mol, or 14% of ωB97M-V's.", "its_parts_kJ_per_mol": {"ωB97M-V electronic energy": -64.9, "spin–orbit shift": 0.0, "PBE0-D3(BJ) zero-point energy": 6.0, "heating to 298 K": -3.6}, "PBE0-D3(BJ)_entropy_at_298_K_J_per_mol_K": 29, "ωB97M-V_Gibbs_energy_at_1_bar_kJ_per_mol": {"298 K": -71, "500 K": -78, "700 K": -86}, "D3(BJ)_dispersion's_part_of_PBE0's_value_kJ_per_mol": 14.8}, "barrier": {"path": "One step, in the reactant's spin, in which one molecule of the co-reactant binds to the centre, and passes a hydrogen to the leaving ligand's donor atom. No other mechanism was searched, and one may be faster. Any complex of the two reactants isn't calculated here. Where a Lewis acid meets a base such as NH3 or H2O, the barrier from their complex can be higher by 100 kJ/mol or more.", "search": "It's the lowest found in 40 tries with the learned potential OrbMol-v2, refined in PBE0-D3(BJ). It was followed downhill to both sides in PBE0-D3(BJ) too. ", "check_against_measurements": "This kind of step is unchecked, as the check had no such case. A check on 9 measured activation energies (of β-hydride elimination from alkyls of B, Al and Ga, and of the decay of SiH4, Si2H6 and GeH4) missed its marks, as only 5 gave a saddle in PBE0. With ωB97M-V added for such saddles, 9 of the same cases give one, and ωB97M-V is off by a mean of 10 kJ/mol (6.3%), and most on Si2H6, whose saddle lies under its products. Its changes between like molecules are 83% off, and too few are clear for a verdict.", "notes": ["The saddle lies below the separate reactants, which first bind to each other."], "from_the_separate_reactants_to_the_saddle_without_tunnelling": {"enthalpy_at_298_K_kJ_per_mol": {"ωB97M-V": -11.6, "PBE0-D3(BJ)": -9.7, "r²SCAN-D4": -17.1, "ωB97M(2)": -9.2, "CCSD(T)": -9.7}, "agreement": "The 5 values agree on its sign. They span 8 kJ/mol, or 68% of ωB97M-V's.", "its_parts_kJ_per_mol": {"ωB97M-V electronic energy": -11.5, "spin–orbit shift": 0.0, "PBE0-D3(BJ) zero-point energy": 7.1, "heating to 298 K": -7.2}, "PBE0-D3(BJ)_entropy_at_298_K_J_per_mol_K": -176, "ωB97M-V_Gibbs_energy_at_1_bar_kJ_per_mol": {"298 K": 41, "500 K": 75, "700 K": 109}, "D3(BJ)_dispersion's_part_of_PBE0's_value_kJ_per_mol": -16.0}, "saddle_in_PBE0-D3(BJ)": {"imaginary_wavenumber_cm⁻¹": 71, "breaking": [{"bond": "O–H", "length_Å": 1.055, "order": 0.57}, {"bond": "Zr–N", "length_Å": 2.211, "order": 0.6}], "forming": [{"bond": "N–H", "length_Å": 1.518, "order": 0.26}, {"bond": "Zr–O", "length_Å": 2.454, "order": 0.25}], "moving_hydrogen's_intrinsic_charge_e": 0.35, "centre's_intrinsic_charge_e": 1.41, "atoms_Å": "Zr 0.000 0.000 0.000; C -0.570 2.327 0.808; C -0.946 1.496 1.883; C -2.031 0.704 1.461; C -2.338 1.057 0.131; C -1.437 2.058 -0.274; H 0.237 3.041 0.808; H -0.474 1.454 2.852; H -2.534 -0.047 2.052; H -3.111 0.624 -0.485; H -1.405 2.525 -1.247; C 3.049 0.223 -0.511; N 1.953 0.619 0.344; C 2.479 1.330 1.481; H 3.611 1.098 -0.873; H 3.769 -0.414 0.024; H 2.691 -0.332 -1.377; H 3.024 2.238 1.176; H 3.192 0.713 2.049; H 1.693 1.630 2.173; C -0.034 -1.284 -2.949; N 0.242 -0.209 -2.034; C 0.699 0.962 -2.743; H -0.802 -1.005 -3.686; H 0.867 -1.557 -3.520; H -0.387 -2.166 -2.418; H 1.605 0.751 -3.330; H -0.060 1.338 -3.445; H 0.952 1.772 -2.052; C 1.279 -2.493 0.941; N 0.168 -1.691 1.415; C 0.170 -1.621 2.853; H 1.189 -3.541 1.261; H 2.248 -2.113 1.291; H 1.313 -2.507 -0.157; H 0.153 -2.626 3.300; H 1.062 -1.112 3.249; H -0.707 -1.086 3.219; O -1.478 -1.922 -0.378; H -1.020 -2.090 0.558; H -2.422 -1.808 -0.270"}}, "rates": {"method": "Transition-state theory for this one path, with no tunnelling or recrossing, for a free precursor molecule in 100 Pa of the co-reactant. It's capped where the step or its reverse would outrun the collisions of hard spheres 5 Å across. Where the two bind by over about 90 kJ/mol, most of the precursor can be held as their complex, and reacts more slowly than this. It's the forward rate alone, in the high-pressure limit, so a small molecule at a reactor's pressure can be far slower, and a surface far faster. The rates aren't checked against measurements, and an error of 10 kJ/mol changes one 8-fold at 300 °C. The methods share their entropies, whose error can be tenfold too, and isn't in the spread.", "200 °C": {"log10_of_the_rate_per_s": {"ωB97M-V": 2.2, "PBE0-D3(BJ)": 2.0, "r²SCAN-D4": 2.8, "ωB97M(2)": 1.9, "CCSD(T)": 2.0}, "spread_across_methods_in_powers_of_ten": 0.9, "in_ωB97M-V": {"set_by": "the saddle", "ΔH_kJ_per_mol": -12, "log10_of_the_prefactor_of_exp(−ΔH/RT)_per_s": 0.9}}, "300 °C": {"log10_of_the_rate_per_s": {"ωB97M-V": 2.1, "PBE0-D3(BJ)": 1.9, "r²SCAN-D4": 2.6, "ωB97M(2)": 1.9, "CCSD(T)": 1.9}, "spread_across_methods_in_powers_of_ten": 0.7, "in_ωB97M-V": {"set_by": "the saddle", "ΔH_kJ_per_mol": -12, "log10_of_the_prefactor_of_exp(−ΔH/RT)_per_s": 1.0}}, "400 °C": {"log10_of_the_rate_per_s": {"ωB97M-V": 2.1, "PBE0-D3(BJ)": 1.9, "r²SCAN-D4": 2.5, "ωB97M(2)": 1.9, "CCSD(T)": 1.9}, "spread_across_methods_in_powers_of_ten": 0.6, "in_ωB97M-V": {"set_by": "the saddle", "ΔH_kJ_per_mol": -12, "log10_of_the_prefactor_of_exp(−ΔH/RT)_per_s": 1.1}}}, "species": [{"species": "ZrCp(NMe2)3", "name": "(cyclopentadienyl)tris(dimethylamido)zirconium", "formula": "C11H23N3Zr", "spin": "singlet", "starts_relaxed": {"by the learned potential": 32, "by DFT, until clearly higher": 1}, "in_PBE0-D3(BJ)": {"bonds_to_the_centre": [{"ligand": "Cp", "count": 1, "binds": "by 5 of its 5 possible donor atoms", "distances_Å": {"Zr–C": [2.529, 2.553, 2.557, 2.573, 2.578]}, "sum_of_those_bonds'_orders": 1.01, "ligand's_intrinsic_charge_e": -0.39}, {"ligand": "NMe2", "count": 2, "distances_Å": {"Zr–N": 2.054}, "bond_order": 0.97, "relaxed_force_constant_N_per_m": 270, "ligand's_intrinsic_charge_e": -0.31}, {"ligand": "NMe2", "count": 1, "distances_Å": {"Zr–N": 2.066}, "bond_order": 0.9, "relaxed_force_constant_N_per_m": 258, "ligand's_intrinsic_charge_e": -0.36}], "angles_degrees": {"Cp–Zr–N": [110, 116, 117], "N–Zr–N": [103, 105]}, "centre's_charge_e": {"intrinsic": 1.36, "Bader": 2.33}, "dipole_moment_D": 0.27, "highest_filled_level_eV": -5.5, "orbital_gap_eV": 5.17, "zero_point_energy_kJ_per_mol": 861.6, "entropy_at_298_K_J_per_mol_K": 606, "strongest_harmonic_infrared_bands_[cm⁻¹,km/mol]": [[806, 142], [984, 352], [2950, 320], [2960, 352], [2995, 200]], "atoms_Å": "Zr 0.000 0.000 0.000; C -0.798 2.393 0.529; C -0.728 1.720 1.770; C -1.702 0.704 1.772; C -2.362 0.735 0.526; C -1.808 1.787 -0.238; H -0.174 3.217 0.218; H -0.046 1.941 2.578; H -1.893 0.008 2.575; H -3.157 0.077 0.209; H -2.100 2.060 -1.240; C 2.848 -0.035 -0.615; N 1.905 0.752 0.153; C 2.561 1.873 0.765; H 3.324 0.559 -1.409; H 3.650 -0.437 0.022; H 2.356 -0.885 -1.098; H 3.030 2.528 0.015; H 3.363 1.548 1.445; H 1.862 2.474 1.344; C -0.575 -1.759 -2.555; N -0.228 -0.481 -1.996; C -0.159 0.541 -3.007; H -1.562 -1.747 -3.045; H 0.153 -2.077 -3.318; H -0.594 -2.528 -1.781; H 0.575 0.290 -3.788; H -1.126 0.699 -3.513; H 0.148 1.500 -2.578; C 1.182 -2.395 1.651; N 0.077 -1.836 0.917; C -1.110 -2.639 1.051; H 1.436 -3.403 1.291; H 0.957 -2.485 2.725; H 2.070 -1.769 1.550; H -0.957 -3.654 0.656; H -1.427 -2.743 2.101; H -1.947 -2.205 0.496"}}, {"species": "H2O", "name": "water", "formula": "H2O", "smiles": "O", "spin": "singlet"}, {"species": "ZrCp(NMe2)2(OH)", "name": "(cyclopentadienyl)bis(dimethylamido)(hydroxo)zirconium", "formula": "C9H18N2OZr", "spin": "singlet", "starts_relaxed": {"by the learned potential": 32, "by DFT, until clearly higher": 1}, "in_PBE0-D3(BJ)": {"bonds_to_the_centre": [{"ligand": "Cp", "count": 1, "binds": "by 5 of its 5 possible donor atoms", "distances_Å": {"Zr–C": [2.517, 2.517, 2.535, 2.561, 2.568]}, "sum_of_those_bonds'_orders": 1.06, "ligand's_intrinsic_charge_e": -0.37}, {"ligand": "NMe2", "count": 1, "distances_Å": {"Zr–N": 2.044}, "bond_order": 0.97, "relaxed_force_constant_N_per_m": 276, "ligand's_intrinsic_charge_e": -0.29}, {"ligand": "NMe2", "count": 1, "distances_Å": {"Zr–N": 2.055}, "bond_order": 0.92, "relaxed_force_constant_N_per_m": 270, "ligand's_intrinsic_charge_e": -0.34}, {"ligand": "OH", "count": 1, "distances_Å": {"Zr–O": 1.965}, "bond_order": 0.94, "relaxed_force_constant_N_per_m": 263, "ligand's_intrinsic_charge_e": -0.43}], "angles_degrees": {"Cp–Zr–N": [110, 116], "Cp–Zr–O": [115], "N–Zr–N": [102], "N–Zr–O": [104, 110]}, "centre's_charge_e": {"intrinsic": 1.43, "Bader": 2.38}, "dipole_moment_D": 0.86, "highest_filled_level_eV": -5.61, "orbital_gap_eV": 5.3, "zero_point_energy_kJ_per_mol": 681.3, "entropy_at_298_K_J_per_mol_K": 552, "strongest_harmonic_infrared_bands_[cm⁻¹,km/mol]": [[359, 179], [809, 150], [978, 150], [2949, 286], [2968, 219]], "atoms_Å": "Zr 0.000 0.000 0.000; C -1.023 2.347 -0.055; C 0.380 2.488 0.029; C 0.793 2.010 1.291; C -0.350 1.552 1.974; C -1.474 1.766 1.142; H -1.637 2.615 -0.902; H 1.025 2.890 -0.738; H 1.808 1.976 1.657; H -0.363 1.110 2.959; H -2.496 1.510 1.376; C -1.066 -2.628 0.280; N -1.153 -1.368 0.988; C -2.048 -1.456 2.105; H -0.390 -2.557 -0.581; H -2.044 -2.951 -0.104; H -0.675 -3.428 0.925; H -1.721 -2.223 2.823; H -2.105 -0.508 2.639; H -3.067 -1.728 1.792; C 2.949 -0.332 -0.619; N 1.884 -0.785 0.237; C 2.374 -1.520 1.370; H 3.535 -1.175 -1.013; H 2.553 0.211 -1.482; H 3.654 0.336 -0.096; H 2.955 -2.401 1.057; H 1.545 -1.870 1.988; H 3.036 -0.913 2.008; O -0.320 -0.146 -1.933; H -0.679 0.297 -2.695"}}, {"species": "HNMe2", "name": "dimethylamine", "formula": "C2H7N", "smiles": "CNC", "spin": "singlet"}], "run_times": ["search over shapes, conformers and spins, with the learned potential OrbMol-v2, 4 runs (3 to 38 atoms): 13 to 264 s each on 4 vCPUs (AMD EPYC, Intel Xeon).", "PBE0-D3(BJ) relaxations and vibrations, in the DFT code, 2 runs (31 to 38 atoms): 237 to 340 s each on 16 vCPUs (AMD EPYC).", "single points in four functionals, with PBE0's charges and bond orders, in the DFT code, 3 runs (31 to 41 atoms): 143 to 232 s each on 16 vCPUs (AMD EPYC).", "PBE0-D3(BJ) relaxations and vibrations, in the DFT code, 2 runs (3 to 10 atoms): 7 to 17 s each on 4 vCPUs (AMD EPYC).", "single points in four functionals, with PBE0's charges and bond orders, in the DFT code, 2 runs (3 to 10 atoms): 13 to 28 s each on 4 vCPUs (AMD EPYC).", "PBE0 single points without and with spin–orbit coupling, in the DFT code, 3 runs (31 to 41 atoms): 13 to 21 s each on 16 vCPUs (AMD EPYC).", "CCSD(T) in a triple-zeta basis, and MP2 in a quadruple-zeta one, in the DFT code, 2 runs (31 to 38 atoms): 80 to 106 s each on one H200.", "PBE0 single points without and with spin–orbit coupling, in the DFT code, 2 runs (3 to 10 atoms): 3 to 4 s each on 4 vCPUs (AMD EPYC).", "CCSD(T) in a triple-zeta basis, and MP2 in a quadruple-zeta one, in the DFT code (3 atoms): 3 s on 4 vCPUs (AMD EPYC).", "CCSD(T) in a triple-zeta basis, and MP2 in a quadruple-zeta one, in the DFT code (10 atoms): 11 s on 8 vCPUs (AMD EPYC).", "search for the saddle point, with the learned potential OrbMol-v2 (41 atoms): 1,856 s on 4 vCPUs (AMD EPYC).", "PBE0-D3(BJ) saddle search and vibrations, in the DFT code (41 atoms): 853 s on 16 vCPUs (AMD EPYC).", "CCSD(T) in a triple-zeta basis, and MP2 in a quadruple-zeta one, in the DFT code (41 atoms): 206 s on one H100."]}